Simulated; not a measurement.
{"formula": "NiCo2AsO6", "space_group": "R3", "property": "spontaneous polarisation and its reversal", "method": {"name": "r²SCAN+U (U = 2.4 eV on Ni and 2.3 eV on Co), with a search for a non-polar structure from which the Berry phase could be followed, at 0 K", "program": "The DFT code, with our own scripts for that search", "known_error": "The error of these figures isn't known, since our tests against measurement counted no such run."}, "notes": ["References were sought only in the cell of the crystal's magnetic order. An antipolar order that needs a larger cell wasn't tried, and could lie far lower, even below the crystal.", "The search can miss a real ferroelectric, as in our tests it did NaNO₂, which reverses by turning its groups.", "The remaining notes are on the crystal's structure and ground state.", "In our tests on oxides, the gap in r²SCAN with a U missed measured ones by 0.5 eV on average, and was about as often too wide as too narrow.", "r²SCAN+U can choose the wrong magnetic order, or give one to a crystal that really has none."], "caution": "Some of these results are doubtful; see the notes after them.", "structure": {"cell": {"a": 4.903, "c": 13.697}, "sites": [["Ni", "3a", 0, 0, 0], ["Co", "3a", 0, 0, 0.1985], ["Co", "3a", 0, 0, 0.721], ["As", "3a", 0, 0, 0.5173], ["O", "9b", 0.006, 0.375, 0.7815], ["O", "9b", 0.0401, 0.6813, 0.2666]], "relaxed_in": "r²SCAN+U (U = 2.4 eV on Ni and 2.3 eV on Co)", "starting_structure": "a calculated one from the Alexandria database"}, "values": {"spontaneous_polarisation_μC_per_cm2": null, "switching_barrier_upper_bound_meV_per_atom": null, "polar_well_depth_upper_bound_meV_per_atom": null, "ideal_switching_field_upper_bound_MV_per_cm": null}, "ground_state": {"method": "r²SCAN+U", "program": "dft", "energy_above_hull_meV_per_atom": 41, "magnetic_order": "antiferromagnetic"}, "notes_on_the_results": {"notes": ["Those differ slightly, which adds to the error of any difference between the runs, and can by itself fail a check.", "This run failed a check, so its figures are only in these notes, as calculated, and aren't given as values. The non-polar structure that was found is so distant that, without a firm path to it, it says little of the polar well.", "No polarisation or barrier is given. The reference is a non-polar structure halfway to the reversed crystal, but its band edges couldn't be found. Each atom is taken straight to a nearby place of its kind in the reversed copy, so routes on which a group turns far, and most on which layers slide, aren't tried.", "Relaxed with its symmetry held, the reference has space group P-1, and came out 442 meV per atom above the crystal.", "With its own axes and origin, it has a = 4.59 Å, b = 4.755 Å, c = 5.117 Å, alpha = 79.6°, beta = 63.46° and gamma = 84.03°, with Ni at 1a (0, 0, 0), Co at 1b (0, 0, 0.5), Co at 1e (0.5, 0.5, 0), As at 1h (0.5, 0.5, 0.5), O at 2i (0.2058, 0.6718, 0.82), O at 2i (0.2271, 0.3343, 0.402) and O at 2i (0.4996, 0.2077, 0.7852).", "Another reference, in space group P-1, lies 445 meV per atom above the crystal. It gives no polarisation, since a point on the way to it couldn't be calculated.", "The reference lies so high that it says little of how firmly the crystal is polar, and no depth is given for the polar well.", "The search found only far references, which take a large shear, or a shift of over 1.2 Å for some atom or 0.56 Å as a root mean square. A real crystal may well not switch by so long a route.", "With a U this crystal's electrons have several states, which weren't searched again in the reference. That could therefore lie lower, so its energy, the well's depth and the field aren't given as values. Where a reference slides back into the crystal, it is relaxed again from a symmetric filling of the orbitals, which can leave it tens of meV per atom too high."]}, "run_times": {"this_property": ["The learned potential PET-OMat, screening of polarisation-switching paths (20 atoms, 2 paths): 21 s on 4 vCPUs (AMD EPYC).", "r²SCAN+U relaxation, 6 runs (20 atoms, spin-polarised): from 40 s (48 k-points, 2 steps) to 6.3 min (60 k-points, 34 steps) on 16 vCPUs (Intel Xeon), summing to 16 min.", "r²SCAN+U single point, 3 runs (20 atoms, spin-polarised): from 49 s (196 k-points) to 2.1 min (216 k-points) on 16 vCPUs, summing to 4.7 min.", "r²SCAN+U single point with band energies, 4 runs (20 atoms, spin-polarised): from 80 s (196 k-points, bands at 59 k-points) to 3.5 min (196 k-points, bands at 177 k-points) on 16 vCPUs, summing to 9.4 min.", "r²SCAN+U single point with band energies, 2 runs (20 atoms, 216 k-points, bands at 360 k-points, spin-polarised): 7.7 to 8.6 min each on 32 vCPUs (Intel Xeon).", "r²SCAN+U single point with Berry-phase polarisation, 5 runs (20 atoms, 5×5×5 k-mesh, spin-polarised): 83 s to 3.7 min each on 16 vCPUs (Intel Xeon), summing to 11 min.", "r²SCAN+U single point with Berry-phase polarisation, with its SCF unconverged, 2 runs (20 atoms, 5×5×5 k-mesh, spin-polarised): 7.0 to 7.7 min each on 16 vCPUs.", "Together these used 24 vCPU-hours."]}}